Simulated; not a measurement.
{"reaction": "SnCl3(OMe) → SnCl3 + OMe", "what": "Loss of OMe from trichloro(methoxo)tin as a radical, in the gas", "ligands": {"OMe": "methoxo"}, "about": "Each species is calculated as one uncharged molecule in vacuum, in its lowest form found, whatever its form in a real solid, liquid or vapour. Molecules are chosen to fill series, and some have never been made.", "series": ["Loss of OMe from MCl3(OMe) as a radical, in the gas", "Loss of X from SnCl3X as a radical, in the gas", "Loss of OMe from Sn(OMe)Z3 as a radical, in the gas"], "method": {"program": "The DFT code, in Gaussian basis sets, with all electrons and scalar relativity (X2C).", "structures": "Shapes, conformers and spins were searched with the learned potential OrbMol-v2. The lowest few of each spin were then relaxed in PBE0-D3(BJ), which also gave the harmonic vibrations. That used x2c-TZVPPall on C and H, and the energies' basis on other atoms.", "energies": "Single points on those structures, each with a search for lower electronic states, in x2c-TZVPPall (quadruple zeta from K on) with added diffuse functions, and with no counterpoise correction. Open shells are unrestricted, and so is a singlet where that lowers it. Each species has the spin that is lowest in ωB97M-V, which is the main method. ωB97M(2) is a double hybrid.", "CCSD(T)": "On restricted Hartree–Fock orbitals, in x2c-TZVPPall, plus MP2's change on going to x2c-QZVPPall with added diffuse functions. Hf to Hg instead have cc-pwCVTZ-PP and cc-pwCVQZ-PP, with core potentials. The valence is correlated, with any shells just under it, and the rest is frozen. It isn't extrapolated to a complete basis.", "thermal_terms": "An ideal gas at 1 bar, of rigid rotors with PBE0-D3(BJ)'s unscaled harmonic vibrations. The entropy of modes under about 100 cm⁻¹ is damped by Grimme's formula. Only one conformer counts, so entropies and free energies of floppy molecules are rough. All the methods share these terms, and the spin–orbit shift.", "charges_and_bond_orders": "Intrinsic charges and spin populations come from the DFT code's own form of intrinsic atomic orbitals, and bond orders are Wiberg–Mayer indices in similar orbitals.", "spin_orbit_coupling": "Its shift is that of self-consistent two-component PBE0, in a triple-zeta basis with spin–orbit core potentials on heavy atoms. A light degenerate radical has its first-order lowering instead, and a free F, Cl or Br atom has its hydride's shift plus that lowering (an atom's from the DFT code's built-in PBE atom)."}, "check_against_measurements": "This reaction counts as unchecked, as the check had too few cases like it. On 36 measured main-group bond enthalpies (nearly all to H, halogens or alkyls, and none of them to Ga or In), ωB97M-V is off by a mean of 10 kJ/mol (3.1%), and passes the marks that were set beforehand.", "check_of_the_search": "Of 139 random reactions that were searched again, with 2.5 times the effort and other random starts, 0 of 263 species and 2 of 32 saddles came out over 4 kJ/mol lower. The largest fall in a barrier was 41 kJ/mol (13%). The reaction enthalpies moved by a mean of 0.1 kJ/mol (0.04%). That leaves out 1 whose repeat hadn't ended.", "products_less_reactants": {"enthalpy_at_298_K_kJ_per_mol": {"ωB97M-V": 293.9, "PBE0-D3(BJ)": 275.8, "r²SCAN-D4": 271.9, "ωB97M(2)": 308.8, "CCSD(T)": 310.0}, "agreement": "The 5 values agree on its sign. They span 38 kJ/mol, or 13% of ωB97M-V's.", "its_parts_kJ_per_mol": {"ωB97M-V electronic energy": 308.4, "spin–orbit shift": -1.0, "PBE0-D3(BJ) zero-point energy": -15.2, "heating to 298 K": 1.7}, "PBE0-D3(BJ)_entropy_at_298_K_J_per_mol_K": 164, "ωB97M-V_Gibbs_energy_at_1_bar_kJ_per_mol": {"298 K": 245, "500 K": 210, "700 K": 176}, "D3(BJ)_dispersion's_part_of_PBE0's_value_kJ_per_mol": 8.8}, "the_broken_bond_in_PBE0-D3(BJ)": {"ligand": "OMe", "distances_Å": {"Sn–O": 1.932}, "bond_order": 0.74, "relaxed_force_constant_N_per_m": 353, "ligand's_intrinsic_charge_e": -0.43, "ligand's_Bader_charge_e": -0.57, "electronic_energy_to_part_the_unrelaxed_fragments_kJ_per_mol": 300, "their_relaxation_afterwards_kJ_per_mol": {"the rest": -5, "the ligand": -6}}, "ceilings_on_the_rate": {"method": "A rough ceiling, as no path was searched: the equilibrium constant, times the rate at which the two products would rejoin if every collision of hard spheres 5 Å across did so, and at most kT/h. A barrier to rejoining, a change of spin or the need to line up makes the real rate lower, perhaps by powers of ten. It's the forward rate alone, in the high-pressure limit, so a small molecule at a reactor's pressure can be far slower, and a surface far faster. The rates aren't checked against measurements, and an error of 10 kJ/mol changes one 8-fold at 300 °C. The methods share their entropies, whose error can be tenfold too, and isn't in the spread.", "200 °C": {"log10_of_the_rate_per_s": {"ωB97M-V": -13.9, "PBE0-D3(BJ)": -11.9, "r²SCAN-D4": -11.4, "ωB97M(2)": -15.5, "CCSD(T)": -15.6}, "spread_across_methods_in_powers_of_ten": 4.2, "in_ωB97M-V": {"set_by": "the products' parting", "ΔH_kJ_per_mol": 293, "log10_of_the_prefactor_of_exp(−ΔH/RT)_per_s": 18.4}}, "300 °C": {"log10_of_the_rate_per_s": {"ωB97M-V": -8.2, "PBE0-D3(BJ)": -6.5, "r²SCAN-D4": -6.2, "ωB97M(2)": -9.6, "CCSD(T)": -9.7}, "spread_across_methods_in_powers_of_ten": 3.5, "in_ωB97M-V": {"set_by": "the products' parting", "ΔH_kJ_per_mol": 292, "log10_of_the_prefactor_of_exp(−ΔH/RT)_per_s": 18.4}}, "400 °C": {"log10_of_the_rate_per_s": {"ωB97M-V": -4.2, "PBE0-D3(BJ)": -2.8, "r²SCAN-D4": -2.5, "ωB97M(2)": -5.4, "CCSD(T)": -5.5}, "spread_across_methods_in_powers_of_ten": 3.0, "in_ωB97M-V": {"set_by": "the products' parting", "ΔH_kJ_per_mol": 291, "log10_of_the_prefactor_of_exp(−ΔH/RT)_per_s": 18.3}}}, "species": [{"species": "SnCl3(OMe)", "name": "trichloro(methoxo)tin", "formula": "CH3Cl3OSn", "spin": "singlet", "starts_relaxed": {"by the learned potential": 16, "by DFT, until clearly higher": 2}, "in_PBE0-D3(BJ)": {"bonds_to_the_centre": [{"ligand": "Cl", "count": 2, "distances_Å": {"Sn–Cl": 2.3}, "bond_order": 0.83, "relaxed_force_constant_N_per_m": 239, "ligand's_intrinsic_charge_e": -0.35}, {"ligand": "Cl", "count": 1, "distances_Å": {"Sn–Cl": 2.284}, "bond_order": 0.88, "relaxed_force_constant_N_per_m": 256, "ligand's_intrinsic_charge_e": -0.32}, {"ligand": "OMe", "count": 1, "distances_Å": {"Sn–O": 1.932}, "bond_order": 0.74, "relaxed_force_constant_N_per_m": 353, "ligand's_intrinsic_charge_e": -0.43}], "angles_degrees": {"Cl–Sn–Cl": [108, 111], "Cl–Sn–O": [107, 110]}, "centre's_charge_e": {"intrinsic": 1.45, "Bader": 2.17}, "dipole_moment_D": 1.49, "highest_filled_level_eV": -8.74, "orbital_gap_eV": 5.98, "zero_point_energy_kJ_per_mol": 118.9, "entropy_at_298_K_J_per_mol_K": 418, "strongest_harmonic_infrared_bands_[cm⁻¹,km/mol]": [[394, 70], [406, 70], [593, 52], [1086, 191], [3018, 51]], "atoms_Å": "Sn 0.000 0.000 0.000; Cl 1.600 1.064 -1.264; Cl -1.626 -0.803 -1.415; Cl -0.900 1.429 1.538; C 1.447 -2.503 0.248; O 0.806 -1.464 0.970; H 2.272 -2.127 -0.365; H 1.854 -3.198 0.983; H 0.746 -3.046 -0.393"}}, {"species": "SnCl3", "name": "tin trichloride", "formula": "Cl3Sn", "spin": "doublet", "⟨S²⟩_in_ωB97M-V": 0.755, "starts_relaxed": {"by the learned potential": 16, "by DFT, until clearly higher": 3}, "in_PBE0-D3(BJ)": {"bonds_to_the_centre": [{"ligand": "Cl", "count": 3, "distances_Å": {"Sn–Cl": 2.331}, "bond_order": 0.89, "relaxed_force_constant_N_per_m": 207, "ligand's_intrinsic_charge_e": -0.33}], "angles_degrees": {"Cl–Sn–Cl": [108]}, "centre's_charge_e": {"intrinsic": 1.0, "Bader": 1.58}, "centre's_intrinsic_spin_population": 0.59, "dipole_moment_D": 1.97, "highest_filled_level_eV": -7.72, "orbital_gap_eV": 2.65, "zero_point_energy_kJ_per_mol": 8.3, "entropy_at_298_K_J_per_mol_K": 348, "strongest_harmonic_infrared_bands_[cm⁻¹,km/mol]": [[118, 6], [345, 10], [366, 146]], "atoms_Å": "Sn 0.000 0.000 0.000; Cl -1.473 1.237 1.317; Cl 0.089 1.012 -2.099; Cl 2.119 0.175 0.958"}}, {"species": "OMe", "name": "methoxyl radical", "formula": "CH3O", "smiles": "C[O]", "spin": "doublet", "⟨S²⟩_in_ωB97M-V": 0.754}], "run_times": ["search over shapes, conformers and spins, with the learned potential OrbMol-v2, 3 runs (4 to 9 atoms): 16 to 28 s each on 4 vCPUs (AMD EPYC).", "PBE0-D3(BJ) relaxations and vibrations, in the DFT code, 3 runs (4 to 9 atoms): 26 to 290 s each on 4 vCPUs (AMD EPYC).", "single points in four functionals, with PBE0's charges and bond orders, in the DFT code, 3 runs (4 to 9 atoms): 17 to 89 s each on 4 vCPUs (AMD EPYC).", "PBE0 single points without and with spin–orbit coupling, in the DFT code, 3 runs (4 to 9 atoms): 7 to 43 s each on 4 vCPUs (AMD EPYC).", "CCSD(T) in a triple-zeta basis, and MP2 in a quadruple-zeta one, in the DFT code (9 atoms): 49 s on 16 vCPUs (AMD EPYC).", "CCSD(T) in a triple-zeta basis, and MP2 in a quadruple-zeta one, in the DFT code (4 atoms): 57 s on 8 vCPUs (AMD EPYC).", "CCSD(T) in a triple-zeta basis, and MP2 in a quadruple-zeta one, in the DFT code (5 atoms): 16 s on 4 vCPUs (AMD EPYC).", "PBE0-D3(BJ) single points of the two unrelaxed fragments, in the DFT code (4 atoms): 6 s on 4 vCPUs (AMD EPYC)."]}